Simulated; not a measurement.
{"formula": "Yb3O4Br", "space_group": "Cmcm", "property": "refractive index and optical absorption", "method": {"name": "r²SCAN by independent particles, moved to HSE06's gap, without excitons, local fields, phonons or spin–orbit coupling", "program": "dft", "known_error": "We have no test on compounds of ytterbium, and in our tests on 54 other crystals with direct gaps over 1.2 eV, it missed the refractive index measured below the gap by 3% on average."}, "notes": ["Spin–orbit coupling, which is left out, splits a partly filled f shell, and may change the gap and this spectrum markedly.", "The onsets share the error of HSE06's gap. We have no test on such magnets, and in our tests on 44 magnetic insulators of 3d metals HSE06 missed the measured gap by 0.7 eV on average.", "The remaining notes are on the crystal's structure and ground state.", "r²SCAN binds trivalent Yb too weakly, by about 0.6 eV for each Yb atom beyond its usual error, and divalent YbCl₂ by 0.4, in our tests against measurement. It also puts Yb's filled 4f levels too high, which narrows the gap of a compound of divalent Yb or closes it.", "Beside the open 4f shell of trivalent Ce, Eu or Yb, the gap in r²SCAN usually opens at the 4f levels, and was 4 to 8 times too narrow in our tests on five oxides.", "r²SCAN can choose the wrong magnetic order, or give one to a crystal that really has none."], "caution": "Some of these results are doubtful; see the notes after them.", "values": {"refractive_index_at_long_wavelengths": 1.86, "electronic_permittivity": 3.46, "refractive_index_at_589_nm": 1.89, "refractive_index_at_589_nm_by_polarisation": {"along a": 1.89, "along b": 1.86, "along c": 1.91}, "birefringence_at_long_wavelengths": 0.047, "birefringence_at_589_nm": 0.055, "abbe_number": 43, "onset_of_direct_absorption_at_1_per_μm_eV": 4.51, "onset_above_band_gap_eV": 0.0, "onset_of_direct_absorption_at_10_per_μm_eV": 4.55, "direct_absorption_at_589_nm_per_μm": 0, "efficiency_of_an_ideal_solar_cell_0.5_μm_thick_by_direct_absorption_percent": 0.0}, "structure": {"cell": {"a": 3.992, "b": 11.538, "c": 11.362}, "sites": [["Yb", "4c", 0, 0.3796, 0.25], ["Yb", "8f", 0, 0.3165, 0.6023], ["O", "4c", 0, 0.5656, 0.25], ["O", "4c", 0, 0.8076, 0.25], ["O", "8f", 0, 0.2694, 0.0895], ["Br", "4a", 0, 0, 0]], "relaxed_in": "r²SCAN", "starting_structure": "a guess, made by putting other elements into another crystal's structure, and relaxing or resizing it with learned potentials"}, "ground_state": {"method": "r²SCAN", "program": "dft", "energy_above_hull_meV_per_atom": 20, "magnetic_order": "ferromagnetic", "kind_of_order_is_decided_in_this_method": false}, "notes_on_the_results": {"notes": ["The shift to HSE06's gap, of 3.99 eV, is probably set by d or f levels. It would then be false for the other transitions, and this spectrum far from the real one.", "Every transition is moved up by 3.99 eV, which makes the least direct gap 4.51 eV, as in HSE06. That is also its band gap.", "The transition across r²SCAN's least direct gap, at Γ, is weak: its Kane energy 2|p|²/m is 0.04 eV, as a mean over polarisations (0.13 along a, 0.00 along b and 0.00 along c). No transition at that point up to 3.0 eV higher has a mean Kane energy of 1 eV. But absorption is strong just above that gap, so the transition across the least direct gap doesn't describe the edge.", "The polarisations' onsets lie close together: their spread, from where one reaches 1 per μm to where all do, is 0.07 eV.", "Up to 12 eV, the mean ε₂, smoothed by 0.1 eV, has peaks of 1.8 at 5.1 eV, 0.64 at 5.9 eV, 0.57 at 6.8 eV and 5.7 at 11.1 eV.", "The shift exceeds the gap that it corrects, so the strength of the absorption near the edge is uncertain. Where that absorption is strong, the index is uncertain too, even at long wavelengths. In a magnet one shift for all transitions is crude, and those within an ion's own shell, which colour many such crystals, are missing. r²SCAN misplaces the f levels of Yb, so the transitions from or to them are unreliable.", "The remaining notes are on the crystal's structure and ground state.", "The magnetic order is undecided, since the lowest states are too close to rank with confidence."]}, "run_times": {"this_property": ["HSE06 single point with band energies (16 atoms, 24 k-points, bands at 4 k-points, spin-polarised): 7.4 min on 16 vCPUs (Intel Xeon).", "r²SCAN single point with independent-particle optics, 2 runs (16 atoms, 180 k-points, spin-polarised): 94 s (1 k-point for the optics, 52 empty bands) and 14 min (84 empty bands, k·p interpolation between the k-points) on 16 vCPUs (Intel Xeon).", "Together these used 6.2 vCPU-hours."]}}